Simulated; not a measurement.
{"formula": "Hf6Ni2N", "space_group": "C2/m", "property": "optical response and colour of a metal", "method": {"name": "r²SCAN", "program": "dft", "known_error": "In our tests on 21 metals, its reflectance near 633 nm missed the measured one by 4 percentage points in the median, but by 19 to 28 in copper, TiN and AuAl₂, and in an earlier test by 38 in VN."}, "notes": ["The spectrum is that of independent particles, without local fields or spin–orbit coupling. The free electrons' damping isn't calculated, but taken as 0.1 eV. The transitions between bands are smeared by 0.1 eV, and their lifetimes, which would smooth peaks and dips, are left out.", "A reflectance is a flat surface's at normal incidence, and the colour is that of its mirror reflection in daylight. They and ε are means over polarisations. The film is free-standing and has that mean ε, and the sunlight is AM1.5G. The sphere is far smaller than the wavelength, and a value for a range is a mean over photon energy.", "The lowest plasmon is taken as the first energy at which ε₁ rises through zero with an ε₂ under 2, or under 5 if that zero is sharp. The strongest peak of energy loss can lie far higher. Over 8 eV ε₁ often grazes zero, so the plasmon can be many eV wide, and another zero could have counted. Its energy hasn't been tested against measurement."], "values": {"unscreened_plasma_energy_of_free_electrons_eV": 2.71, "least_unscreened_plasma_energy_over_polarisations_eV": 1.88, "polarisation_of_plasmon_and_onset": "in the direction in which the crystal conducts best", "lowest_plasmon_eV": 17.41, "interband_onset_eV": null, "reflectance_percent": {"450 nm": 47, "550 nm": 51, "633 nm": 55, "650 nm": 55}, "permittivity_at_633_nm": {"ε1": -1.6, "ε2": 19}, "interband_ε2": {"0.5 eV": 61, "0.75 eV": 46, "1 eV": 38, "1.25 eV": 30, "1.5 eV": 27, "2 eV": 19, "3 eV": 12, "5 eV": 8.1}, "plasmonic_quality_−ε1/ε2_at_633_nm": 0.08, "colour_CIELAB": {"L*": 77, "a*": 1, "b*": 5, "C*": 5}, "sunlight_absorbed_by_an_opaque_piece_percent": 44, "daylight_through_a_10_nm_film_percent": 26, "width_of_hyperbolic_range_eV": 0.0, "absorption_of_a_small_sphere_in_water_um2_per_um3": {"400 to 700 nm": 17, "700 to 1350 nm": 5.0}, "mean_interband_ε2_from_800_to_2500_nm": 39}, "structure": {"cell": {"a": 10.872, "b": 3.263, "c": 8.742, "beta": 92.04}, "sites": [["Hf", "4i", 0.0698, 0, 0.2472], ["Hf", "4i", 0.3628, 0, 0.4395], ["Hf", "4i", 0.3686, 0, 0.0577], ["Ni", "4i", 0.2399, 0, 0.7524], ["N", "2a", 0, 0, 0]], "relaxed_in": "r²SCAN", "starting_structure": "a calculated one from the Alexandria database"}, "ground_state": {"method": "r²SCAN", "program": "dft", "energy_above_hull_meV_per_atom": 15, "magnetic_order": "none"}, "notes_on_the_results": {"notes": ["The free electrons' plasma energy is 2.71 eV (3.6 along b, 2.4 nearly perpendicular to the bc plane and 1.9 at 7° from c). The plasmon is given for light polarised in the direction in which the crystal conducts best. That polarisation's ε₁ first rises through zero at 0.84 eV, but with an ε₂ of 37 that is too damped to count as a plasmon. The lowest zero that is sharp, or has little loss, is the plasmon at 17.41 eV.", "For light polarised in the direction in which the crystal conducts best, the ε₂ of the transitions between bands is already over 1 at 0.3 eV, the lowest energy that is looked at, so no onset is given. A clear window, in which it stays under 1 just above the plasmon, is looked for only where the plasmon lies under 5 eV.", "At 633 nm, depending on the polarisation, the reflectance runs from 53 to 57%, a contrast of 4 points.", "The absorption of a small sphere of it in water has no strong, clear peak between 0.5 and 5 eV, but rises to 53 μm² per μm³ by 5 eV. The sphere's plasmon needs ε₁ near −3.5 and a small ε₂.", "From 2.61 eV to 4.74 eV, ε₁ is negative for one polarisation and positive for another, and that is the widest of several such stretches. But to count as hyperbolic it has to be larger in size than ε₂ in both, and no such range is 0.05 eV wide. Within that stretch it comes nearest at 3.16 eV, where ε is −1.8 + 13i along b and 1.9 + 10i at 43° from a."]}, "run_times": {"this_property": ["r²SCAN single point with independent-particle optics (9 atoms, 400 k-points, 187 bands, k·p interpolation between the k-points): 4.3 min on 4 vCPUs (AMD EPYC)."]}}